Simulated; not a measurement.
{"formula": "MnNiCuZn", "space_group": "F-43m", "property": "orbital make-up of the electronic states", "method": {"name": "r²SCAN, with Löwdin's projections of the states", "program": "our DFT code", "known_error": "In our tests on 61 crystals, our DFT code and VASP agreed within 0.05 eV on a centre and 1 point on a share nine times in ten, but another choice of orbitals often changes a share by 10 to 60% of itself, and typically moves a centre by 0.1 eV, or by 0.3 for an early metal's d and 0.7 for a metal's p."}, "notes": ["Our DFT code projects the states on free atoms' orbitals, made orthogonal by Löwdin's method, and our own script averages over energy, so counts and shares are approximate.", "A shell's centre is the mean energy of the middle 80% of its filled states, over all its element's atoms, and its marks are the means around their 10% and 90% points. Its count includes its share of the bonds, so a formally empty shell has one too.", "In our tests against measurement (in arXiv:1505.05245 and arXiv:2007.11150), r²SCAN put the d states of Zn and Cd 1.6 to 3.2 eV too high.", "Energies are from the Fermi level, and states are counted down to −12 eV, or −17 for Zn 3d. A shell may have gaps between its marks, so its centre is a mean and needn't be a level. Weight in a distant band can pull a mark far out, and the centre too.", "Densities of states are of both spins, and are converged to about 5%, except beside narrow peaks and in dips. Those at the Fermi level are averaged over about 0.1 eV, so beside a steep edge they take in its tail.", "The remaining notes are on the crystal's structure and ground state.", "r²SCAN can give a metal moments that are too large, or that the real one lacks, and can choose the wrong order."], "caution": "Some of these results are doubtful; see the notes after them.", "values": {"filled_shells": {"Mn 3d": {"electrons_per_atom": 5.7, "centre_eV": -2.98, "lower_mark_eV": -4.7, "upper_mark_eV": -1.2}, "Ni 3d": {"electrons_per_atom": 9.0, "centre_eV": -1.92, "lower_mark_eV": -3.6, "upper_mark_eV": -1.0}, "Cu 3d": {"electrons_per_atom": 9.8, "centre_eV": -3.48, "lower_mark_eV": -4.5, "upper_mark_eV": -2.2}, "Zn 3d": {"electrons_per_atom": 10.0, "centre_eV": -7.44, "lower_mark_eV": -7.6, "upper_mark_eV": -6.9}}, "states_at_the_fermi_level_per_eV_per_atom": 0.49, "mean_states_per_eV_per_atom_in_ranges_from_the_fermi_level": {"−1.5 to 0 eV": 0.77, "−0.3 to 0 eV": 0.51, "0 to 0.3 eV": 0.46, "0 to 1.5 eV": 0.39}, "shares_at_the_fermi_level_percent": {"Ni 3d": 32, "Mn 3d": 22, "Cu 3d": 6, "Zn 3d": 1, "the rest": 40}, "states_at_the_fermi_level_per_eV_per_atom_of_its_element": {"Mn 3d": 0.42, "Ni 3d": 0.62, "Cu 3d": 0.12, "Zn 3d": 0.01}}, "structure": {"cell": {"a": 5.816}, "sites": [["Mn", "4a", 0, 0, 0], ["Ni", "4c", 0.25, 0.25, 0.25], ["Cu", "4d", 0.75, 0.75, 0.75], ["Zn", "4b", 0.5, 0.5, 0.5]], "relaxed_in": "r²SCAN", "starting_structure": "a calculated one from the Alexandria database"}, "ground_state": {"method": "r²SCAN", "program": "our DFT code", "energy_above_hull_meV_per_atom": 51, "magnetic_order": "ferromagnetic"}, "notes_on_the_results": {"notes": ["Within 1.5 eV of the Fermi level the density of states, per eV and atom and averaged over about 0.1 eV, is highest (2.79) at the lower end of that range. Within 1.5 eV of the Fermi level it is lowest (0.26) at +1.20 eV.", "The rest of the states lies in shells that aren't named, such as most elements' outer s, or in no orbital, as between the atoms. At the Fermi level it is so large that the named shells are a poor description. Most metals' empty p shells aren't projected on, so their neighbours' counts and shares take in part of that weight."]}, "run_times": {"this_property": ["Our DFT code, r²SCAN single point with density of states (4 atoms, 11×11×11 k-mesh, 20×20×20 k-mesh for the density of states, spin-polarised): 79 s on 4 vCPUs (Intel Xeon)."]}}